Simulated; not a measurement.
{"molecule": "SnMe3(SiH3)", "what": "The cross section and rate for the ionisation of trimethyl(silyl)tin by electrons, with its polarisability, in the gas", "formula": "C3H12SiSn", "ligands": {"Me": "methyl", "SiH3": "silyl"}, "about": "Each species is calculated as one molecule in vacuum, in its lowest form found. Molecules are chosen to fill series, and some have never been made.", "series": ["The ions of SnMe3X, in the gas", "The ions of SnMeₙ(SiH3), in the gas", "The ions of SnMe₄₋ₙ(SiH3)ₙ, in the gas"], "method": {"structure": "The lowest form found of the neutral, a singlet, from starts that the learned potential OrbMol-v2 proposed. It was relaxed in ωB97X-D3(BJ), in PySCF.", "cross_section": "The binary-encounter-Bethe (BEB) model of Kim and Rudd (Phys. Rev. A 50, 3954), a formula with no fitted constant, on the binding and kinetic energies of Hartree–Fock orbitals from PySCF 2.15.1. Those are in def2-TZVP. The level with the largest share (94%) of the orbital that ωB97X-D3(BJ)'s ion lacks is moved to ωB97M-V's vertical ionisation energy, as is any that lies above that, and the others keep Hartree–Fock's energies, which are often too deep. The rates depend strongly on those levels, so they're rougher than the peak. It's the total over all the ions that a collision gives, but leaves out excitation followed by autoionisation. Orbitals of like energies are listed together. Atoms beyond Ne have that basis uncontracted, and SBKJC core potentials, after Huo and Kim (Chem. Phys. Lett. 319, 576). Ionisation from those cores is left out.", "on_G₀W₀'s_levels": "The same sum, on ωB97X-D3(BJ)'s orbitals in that basis, with their binding energies from PySCF's G₀W₀ (density-fitted, by analytic continuation), and with no level moved. Each estimates a band of the photoelectron spectrum, without spin–orbit coupling, though beyond about 20 eV a real band often breaks up into satellites. Levels that DFT puts deeper than 40 eV only keep DFT's energies, and are marked so. A level's make-up is Löwdin's, in the free atoms' orbitals.", "dipole_and_polarisability": "ωB97M-V without its VV10 term, in PySCF, with all electrons in x2c-TZVPPall and diffuse functions. The polarisability is the electronic part alone, from the dipole in small static fields."}, "checks_against_measurements": ["On 13 measured peak cross sections of main-group molecules (etchants, CO2 and halides of Si, Ga, Ge and Sn), BEB on Hartree–Fock's levels is off by a mean of 1.54 Å² (20.6%), and it misses the limits that were set beforehand (20% in values, 50% in their differences, and 85% of those with the right sign). Its mean signed error is -9.8%, and its largest is 3.71 Å². Its differences between related molecules are 38% off, and 10 of the 11 that are clearly not zero have the right sign. On those 13, BEB on G₀W₀'s levels is off by 22.7%, and misses the limits too. On 7 more (alcohols, oxides of nitrogen and C2H2), which are too few to judge, the two are off by 12.5% and 20.6%, or 16.1% and 19.5% with a rough value for SiMe4.", "The rates, and the cross sections away from the peak, aren't checked.", "On 240 measured photoelectron bands up to 20 eV, of 50 small closed-shell molecules with no metal (matched in order), G₀W₀ is off by a mean of 0.24 eV (1.6%) and at most 1.0 eV, which passes the limit of 3% that was set beforehand. On 58 measured first bands of closed shells, many with heavy atoms, G₀W₀ is off by a mean of 0.15 eV (1.3%) and at most 0.5 eV, which passes the limit of 3% that was set beforehand. Radicals' aren't checked.", "On 16 measured polarisabilities (of hydrides, halides, three metallocenes and OsO4), ωB97M-V is off by a mean of 0.31 Å³ (3.6%), which passes the limit of 6% that was set beforehand, as do its trends. It had no case like this one, so this counts as unchecked."], "vertical_ionisation_energy_eV": {"ωB97M-V": 9.22, "PBE0-D3(BJ)": 9.03, "r²SCAN-D4": 8.93, "B2GP-PLYP-D3(BJ)": 9.13, "CCSD(T)": 9.27}, "Hartree–Fock_orbitals_[binding_eV,kinetic_eV,electrons]": [[9.8, 16.4, 2, "moved to the ionisation energy"], [10.7, 25.3, 4], [13.0, 14.5, 4], [14.7, 25.7, 6], [15.1, 24.1, 6], [16.0, 16.1, 2], [19.6, 8.6, 2], [24.9, 32.6, 4], [25.6, 29.5, 2], [305.0, 436.0, 6]], "BEB_cross_section_Å²": {"10 eV": 0.177, "12 eV": 0.977, "15 eV": 2.75, "20 eV": 7.13, "30 eV": 12.9, "50 eV": 16.9, "70 eV": 17.3, "100 eV": 16.4, "200 eV": 12.4, "500 eV": 6.99, "1000 eV": 4.17}, "its_peak": {"eV": 64, "Å²": 17.4}, "BEB_rate_coefficient_for_Maxwellian_electrons_m³_per_s": {"kT = 2 eV": {"value": 5.2e-16, "with_the_methods'_highest_and_lowest_ionisation_energies": [5.1e-16, 5.8e-16]}, "kT = 3 eV": {"value": 4e-15, "with_the_methods'_highest_and_lowest_ionisation_energies": [4e-15, 4.3e-15]}, "kT = 5 eV": {"value": 2.6e-14, "with_the_methods'_highest_and_lowest_ionisation_energies": [2.6e-14, 2.7e-14]}, "kT = 10 eV": {"value": 1.3e-13, "with_the_methods'_highest_and_lowest_ionisation_energies": [1.3e-13, 1.3e-13]}}, "on_G₀W₀'s_levels": {"G₀W₀_levels_[binding_eV,kinetic_eV,electrons,make-up]": [[9.5, 17.0, 2, "38% Si 3p, 23% Sn 5p"], [10.2, 26.1, 4, "70% C 2p"], [12.4, 14.6, 4, "57% H 1s, 38% Si 3p"], [13.8, 26.2, 6, "59% C 2p, 38% H 1s"], [14.2, 24.3, 6, "58% C 2p, 36% H 1s"], [14.9, 16.3, 2, "42% C 2p, 29% Sn 5s"], [17.8, 8.8, 2, "48% Si 3s, 36% H 1s"], [21.9, 33.6, 4, "52% C 2s, 39% H 1s"], [22.4, 29.4, 2, "50% C 2s, 36% H 1s"], [279.1, 435.6, 6, "99% C 1s", "DFT's"]], "BEB_cross_section_Å²": {"10 eV": 0.0965, "12 eV": 1.05, "15 eV": 3.4, "20 eV": 8.3, "30 eV": 14.6, "50 eV": 18.7, "70 eV": 19.0, "100 eV": 17.8, "200 eV": 13.4, "500 eV": 7.51, "1000 eV": 4.47}, "its_peak": {"eV": 62, "Å²": 19.0}, "BEB_rate_coefficient_for_Maxwellian_electrons_m³_per_s": {"kT = 2 eV": 5.8e-16, "kT = 3 eV": 4.7e-15, "kT = 5 eV": 3e-14, "kT = 10 eV": 1.5e-13}, "agreement": "Its first level, at 9.53 eV, is 3% above ωB97M-V's vertical ionisation energy without its spin–orbit shift. Its peak is 10% above that on Hartree–Fock's levels, and its rate at kT = 3 eV is 15% above theirs."}, "in_ωB97M-V": {"dipole_moment_D": 0.85, "mean_polarisability_Å³": 16.8}, "atoms_in_ωB97X-D3(BJ)_Å": "Sn 0.000 0.000 0.000; C -1.971 0.384 -0.731; H -2.709 -0.252 -0.220; H -2.019 0.174 -1.810; H -2.251 1.436 -0.570; C 1.375 1.238 -1.069; H 1.313 1.024 -2.147; H 2.407 1.055 -0.737; H 1.146 2.303 -0.914; C 0.482 -2.045 -0.389; H -0.218 -2.718 0.128; H 0.423 -2.246 -1.469; H 1.502 -2.279 -0.048; Si 0.130 0.481 2.490; H -0.822 -0.375 3.252; H -0.204 1.903 2.780; H 1.499 0.219 3.016", "run_times": ["ωB97X-D3(BJ) relaxations of a neutral species, with its vibrations, and its single points in four functionals and with spin–orbit coupling, and its ions at that structure, its Hartree–Fock orbitals and its dipole in small fields, in PySCF (17 atoms): 734 s on 8 vCPUs (AMD EPYC).", "ωB97X-D3(BJ) single points of a neutral and its cation, with the neutral's Hartree–Fock orbitals and G0W0 levels, in PySCF (17 atoms): 99 s on 4 vCPUs (Intel Xeon)."]}